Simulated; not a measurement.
{"formula": "CsV(SO4)2", "space_group": "P-3", "property": "effective masses", "method": {"name": "r²SCAN+U without spin–orbit coupling or phonons, as the bare bands' conductivity masses, averaged over each edge's carriers at 300 K", "program": "The DFT code and BoltzTraP2 26.3.1"}, "notes": ["A carrier's mass is the harmonic mean over directions.", "The distance to the next band is the least at one k-point, among the states within 0.1 eV of the edge.", "A density-of-states mass is that of one band with both spins which would hold as many carriers.", "The moments are held in their order, which a real crystal may have lost at 300 K. Another order, even of nearly the same energy, can halve or double a heavy mass.", "Values are capped at 50 mₑ. A heavier mass is only rough, and the interpolation's noise can make it far too light.", "These masses can depend strongly on the U, and with the same U two codes differed by a quarter in one of our tests. Real carriers in such a crystal may hop as small polarons, which are left out.", "The remaining notes are on the crystal's structure and ground state.", "In our tests on oxides, the gap in r²SCAN with a U missed measured ones by 0.5 eV on average, and was about as often too wide as too narrow.", "r²SCAN+U can choose the wrong magnetic order, or give one to a crystal that really has none."], "caution": "Some of these results are doubtful; see the notes after them.", "structure": {"cell": {"a": 4.898, "c": 8.845}, "sites": [["Cs", "1a", 0, 0, 0], ["V", "1b", 0, 0, 0.5], ["S", "2d", "1/3", "2/3", 0.3102], ["O", "2d", "1/3", "2/3", 0.1459], ["O", "6g", 0.0713, 0.3614, 0.3666]], "relaxed_in": "r²SCAN+U (U = 1 eV on V)", "starting_structure": "a calculated one from the Materials Project"}, "values": {"electron_mass_mₑ": 6.6, "electron_masses_by_direction_mₑ": {"in the ab plane": 4.4, "along c": "over 50"}, "electron_density_of_states_mass_mₑ": 4.0, "effective_density_of_conduction_states_at_300_K_per_cm3": 2e+20, "conduction_bottom_at": "Γ", "distance_to_the_next_conduction_band_of_its_spin_eV": 2.04, "distance_to_the_conduction_bottom_of_the_other_spin_eV": 1.29, "hole_mass_mₑ": 5.7, "hole_masses_by_direction_mₑ": {"in the ab plane": 3.8, "along c": "over 50"}, "hole_density_of_states_mass_mₑ": 8.2, "effective_density_of_valence_states_at_300_K_per_cm3": 5.9e+20, "valence_top_at": "L", "distance_to_the_next_valence_band_of_its_spin_eV": 0.09, "distance_to_the_valence_top_of_the_other_spin_eV": 1.56}, "ground_state": {"method": "r²SCAN+U", "program": "dft", "energy_above_hull_meV_per_atom": 0, "magnetic_order": "ferromagnetic", "kind_of_order_is_decided_in_this_method": false}, "notes_on_the_results": {"notes": ["Electrons, whose edge lies at Γ: 4.43 mₑ in the ab plane and 750 along c, with a harmonic mean of 6.63. Their density-of-states mass, that of one band with both spins which would hold as many carriers as all their valleys do, is 4.02 mₑ. At the edge's own wavevector, the next band of its spin lies 2.23 eV higher. Among the states within 0.1 eV of the edge, that vertical distance falls to about 2.04 eV. The other spin's edge lies about 1.29 eV higher.", "Holes, whose edge lies at L: 3.80 mₑ in the ab plane and 960 along c, with a harmonic mean of 5.69. Their density-of-states mass, that of one band with both spins which would hold as many carriers as all their valleys do, is 8.17 mₑ. At the edge's own wavevector, the next band of its spin lies 0.43 eV lower. Among the states within 0.1 eV of the edge, that vertical distance falls to about 0.09 eV. The other spin's edge lies about 1.56 eV lower.", "The gap of these bands, 1.57 eV, is well under HSE06's, 3.23, but HSE06 can overstate the gaps of such compounds, so either may be the nearer.", "The remaining notes are on the crystal's structure and ground state.", "The magnetic order is undecided, since the lowest states are too close to rank with confidence."], "on_the_method": {"known_error": "We have no test on magnets or on bands as narrow as its electrons' and holes', whose masses depend strongly on the functional and the U, and whose real carriers often hop as small polarons."}}, "run_times": {"this_property": ["r²SCAN+U single point with band energies, 5 runs (12 atoms, 288 k-points, spin-polarised): from 11 s (bands at 50 k-points) to 28 s (bands at 320 k-points) on 16 vCPUs (AMD EPYC), summing to 93 s.", "BoltzTraP2, band interpolation and Boltzmann transport (12 atoms, 3 bands, 363 irreducible k-points): 6 s on 4 vCPUs (Intel Xeon).", "Together these used 25 vCPU-minutes."]}}